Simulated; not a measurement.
{"formula": "Ba2CoReO6", "space_group": "Fm-3m", "property": "orbital make-up of the electronic states", "method": {"name": "r²SCAN+U (U = 2.3 eV on Co), with Löwdin's projections of the states", "program": "our DFT code", "known_error": "In our tests on eleven compounds of Cr to Ni, VASP's U, which acts on other orbitals than our DFT code's, gave the d states 1 to 9 points more of the valence edge, in one made the lowest empty state another band's, and moved the d states' centre up by up to 0.4 eV and the anion's p down by up to 0.6 in the five where those were compared, while another choice of orbitals often changes a share by 10 to 60% of itself."}, "notes": ["Our DFT code projects the states on free atoms' orbitals, made orthogonal by Löwdin's method, and our own script averages over energy, so counts and shares are approximate.", "A shell's centre is the mean energy of the middle 80% of its filled states, over all its element's atoms, and its marks are the means around their 10% and 90% points. Its count includes its share of the bonds, so a formally empty shell has one too.", "What a shell has below the lowest energy that is counted, as in the 2s bands of N, O and F, is left out, so its count can be short.", "Energies are from the valence-band top, and states are counted down to −12 eV, or −17 for Ba 5p. A shell may have gaps between its marks, so its centre is a mean and needn't be a level. Weight in a distant band can pull a mark far out, and the centre too.", "The U lowers the filled states of the shell that it acts on and raises the empty ones, so these figures depend on its size.", "The shares of the highest filled and the lowest empty state are means over any states that are degenerate with them. Those within 0.3 eV can differ, since a flatter band nearby can outweigh that state.", "The rest of the states lies in shells that aren't named, such as most elements' outer s, or in no orbital, as between the atoms. Most metals' empty p shells aren't projected on, so their neighbours' counts and shares take in part of that weight.", "The empty d shell of Ba is projected on for the shares, and not for the counts.", "The d shell of Ba is wide enough to take in part of the neighbours' states, so its weight in the filled states can be too high.", "These states are calculated without spin–orbit coupling, which would split Ba 5p and Re 5d.", "The remaining notes are on the crystal's structure and ground state.", "The magnetic orders were compared without spin–orbit coupling, which is strong on Re, and can change which is lowest.", "r²SCAN+U can choose the wrong magnetic order, or give one to a crystal that really has none."], "caution": "The crystal's structure or ground state is in some doubt; see the notes after the results.", "structure": {"cell": {"a": 8.095}, "sites": [["Ba", "8c", 0.25, 0.25, 0.25], ["Co", "4a", 0, 0, 0], ["Re", "4b", 0.5, 0.5, 0.5], ["O", "24e", 0.2625, 0, 0]], "relaxed_in": "r²SCAN+U (U = 2.3 eV on Co)", "starting_structure": "a calculated one from the Materials Project"}, "values": {"filled_shells": {"Ba 5p": {"electrons_per_atom": 5.9, "centre_eV": -12.63, "lower_mark_eV": -13.0, "upper_mark_eV": -11.1}, "Co 3d": {"electrons_per_atom": 7.2, "centre_eV": -4.36, "lower_mark_eV": -6.9, "upper_mark_eV": -2.1}, "Re 5d": {"electrons_per_atom": 4.0, "centre_eV": -6.24, "lower_mark_eV": -7.7, "upper_mark_eV": -1.4}, "O 2p": {"electrons_per_atom": 5.0, "centre_eV": -4.5, "lower_mark_eV": -7.2, "upper_mark_eV": -2.7}}, "shares_within_0.3_eV_of_the_valence_band_top_percent": {"Re 5d": 51, "O 2p": 33, "Co 3d": 7, "Ba 5d": 7, "the rest": 3}, "shares_within_0.3_eV_of_the_conduction_band_bottom_percent": {"Re 5d": 53, "O 2p": 37, "Ba 5d": 4, "Co 3d": 3, "the rest": 3}, "shares_of_the_highest_filled_state_percent": {"Re 5d": 53, "O 2p": 35, "Ba 5d": 7, "Co 3d": 2, "the rest": 2}, "shares_of_the_lowest_empty_state_percent": {"Re 5d": 53, "O 2p": 31, "Co 3d": 7, "Ba 5d": 6, "the rest": 2}, "other_spins_edge_below_the_valence_band_top_eV": 2.01, "other_spins_edge_above_the_conduction_band_bottom_eV": 0.26, "top_and_bottom_have_opposite_spins": false}, "ground_state": {"method": "r²SCAN+U", "program": "our DFT code", "energy_above_hull_meV_per_atom": 12, "magnetic_order": "ferrimagnetic"}, "notes_on_the_results": {"notes": ["The highest energy at which Ba 5p holds most of the states is −12.31 eV, and the next band begins 3.90 eV above that.", "The remaining notes are on the crystal's structure and ground state.", "The lowest calculated mixture of competing phases rests on the fitted energy of Co, with which that metal's compounds are usually off by 0.1 eV for each of its atoms, and seldom by over 0.3. Alloys and other metal-rich compounds of Co are left out in r²SCAN+U, and one of them might lower the mixture.", "The electrons with a U may settle in several states, and this is the lowest that a search found in this cell.", "The crystal has moments on Re, which has no U, and in our tests on such compounds so narrow a gap in r²SCAN+U was typically a seventh of HSE06's."]}, "run_times": {"this_property": ["Our DFT code, r²SCAN+U single point with density of states, 2 runs (10 atoms, 6×6×6 k-mesh, 12×12×12 k-mesh for the density of states, spin-polarised): 29 to 38 s each on 16 vCPUs (AMD EPYC).", "Of these, the runs added for the analysis of the shells (methods run: r²SCAN+U) used 7.7 vCPU-minutes.", "Of these, the runs added for the analysis of the band edges (methods run: r²SCAN+U) used 10 vCPU-minutes.", "A calculation may also rest on runs that weren't added for it."]}}